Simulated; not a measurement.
{"formula": "Pd3Pt4Ag2", "space_group": "P3m1", "property": "magnetic ground state among collinear orders", "method": {"name": "r²SCAN", "program": "dft", "known_error": "On metals with no moment on V to Ni or in an f shell in our tests, it told rightly whether a magnet has a net moment or is an antiferromagnet in 4 of 7, gave moments to 7 of 18 that have no magnetic order, and made weak magnets' moments several times too large. Its competing phases and elements may have used any of our builds. Put on one zero, their energies agreed within 0.13 meV per atom in nine of ten, but about one magnetic run in fifty ended in another state."}, "notes": ["The moments are spins alone, and a site's is that within a sphere whose radius is about 0.4 of its atom's shortest bond.", "A label such as Pd2 counts that element's sites, in the structure's order.", "The polarisation is averaged over about 0.1 eV, and is negative since it favours the spin of the negative moments."], "caution": "Some of these results are doubtful; see the notes after them.", "values": {"magnetic_order": "ferrimagnetic", "kind_of_order_is_decided_in_this_method": false, "net_moment_μB_per_formula_unit": 0.01, "magnetisation_T": 0.001, "site_moments_μB": {"Pd2": 0.31, "Pd3": -0.3, "Pt1": -0.07, "Pt2": -0.06, "Pt3": 0.06, "Pt4": 0.07}, "spin_polarisation_at_fermi_level_percent": -1, "list_of_orders": [{"order": "the ground state's order (spins opposed in all of the Pd2–Pd3 pairs at 7.19 Å and all at 14.62 Å)", "energy_meV_per_magnetic_atom": -5.0}, {"order": "spins opposed in all of the Pd2–Pd3 pairs at 7.19 Å and none at 14.62 Å", "energy_meV_per_magnetic_atom": -4.9}, {"order": "spins opposed in none of the Pd2–Pd3 pairs at 7.19 Å and all at 14.62 Å", "energy_meV_per_magnetic_atom": -0.2}, {"order": "parallel spins (0.4 μB on Pd and 0.3 μB on Pt)", "energy_meV_per_magnetic_atom": 0}]}, "structure": {"cell": {"a": 2.749, "c": 21.591}, "sites": [["Pd", "1a", 0, 0, 0], ["Pd", "1a", 0, 0, 0.3436], ["Pd", "1b", "1/3", "2/3", 0.6692], ["Pt", "1a", 0, 0, 0.5613], ["Pt", "1a", 0, 0, 0.7781], ["Pt", "1b", "1/3", "2/3", 0.2351], ["Pt", "1b", "1/3", "2/3", 0.4515], ["Ag", "1b", "1/3", "2/3", 0.1095], ["Ag", "1b", "1/3", "2/3", 0.8902]], "relaxed_in": "r²SCAN", "starting_structure": "a calculated one from the Alexandria database"}, "ground_state": {"method": "r²SCAN", "program": "dft", "energy_above_hull_meV_per_atom": 74}, "notes_on_the_results": {"notes": ["By their coarse meshes of k-points, the list's energies can be several meV off.", "The magnetic order is undecided, since the lowest states are too close to rank with confidence. One of them has a net moment of 1.3 μB per formula unit, and the values are for another. Its opposed Pd moments are equal, as in an antiferromagnet, and it counts as ferrimagnetic only because no symmetry relates their sites. Spins are parallel out to 5.50 Å, and opposed in all of the Pd2–Pd3 pairs at 7.21 Å and in none of the Pd2–Pd2 pairs at 7.27 Å. DFT often gives a metal weak moments that the real one lacks, so this one's may not be real.", "This is the lowest state found from 32 collinear starts. The list's distances and energies, per magnetic atom, are from rougher runs with fewer k-points, on the structure relaxed from parallel spins. With the two compared states relaxed and with the full k-points, this state lies 0.9 meV per magnetic atom below parallel spins. The list leaves out further states, from +1.6 up. The atoms that count as magnetic here are 2/3 of the Pd.", "Its bands and formation energy have no values with spin–orbit coupling, since the further runs for that didn't find the crystal's magnetic state again.", "The sizes of their spin moments in μB with the coupling, and in brackets without it, are: Pd 0.00 to 0.26 (0.01 to 0.38), Pt 0.05 to 0.17 (0.06 to 0.28), net 0.90 (1.42) per formula unit."]}}